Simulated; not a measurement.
{"formula": "Fe2NiPt", "space_group": "I4/mmm", "property": "magnetic moments under pressure", "method": {"name": "r²SCAN, from cells of slightly less and more volume with the shape and atoms relaxed, at 0 K", "program": "dft", "known_error": "In our tests of r²SCAN on three strongly magnetic metals, the net moment's fall with pressure was within 12% of the measured one in two of them, but three times too small in YFe₂, and in 29 crystals whose d ln m/d ln V was 1 or more, another meta-GGA found no magnetic order in half, and typically differed by a factor of two in the rest."}, "notes": ["The values leave out spin–orbit coupling.", "The remaining notes are on the crystal's structure and ground state.", "r²SCAN puts the magnetic metals Cr, Fe and Co too low in energy beside many of their compounds, so one that has been made can seem unstable, most of all where that element is among its competing phases.", "r²SCAN can give a metal moments that are too large, or that the real one lacks, and can choose the wrong order."], "structure": {"cell": {"a": 3.691, "c": 7.397}, "sites": [["Fe", "4d", 0, 0.5, 0.25], ["Ni", "2a", 0, 0, 0], ["Pt", "2b", 0, 0, 0.5]], "relaxed_in": "r²SCAN", "starting_structure": "a calculated one from the Alexandria database"}, "values": {"log_moment_slope_with_log_volume": 0.6, "hydrostatic_bulk_modulus_GPa": 195}, "ground_state": {"method": "r²SCAN", "program": "dft", "energy_above_hull_meV_per_atom": 7, "magnetic_order": "ferromagnetic"}, "notes_on_the_results": {"notes": ["With 2% less and more volume (steps of 0.02 in ln V), and the shape and atoms relaxed, in the same magnetic order, the pressure changes by +4.08 and −3.73 GPa, which is a bulk modulus of 195 GPa. Each 1% of volume changes a by 0.38% and c by 0.24%.", "The integral of the spin density's size, which is 1.99 μB per atom, changes by −1.24% when squeezed and by +1.18% when stretched, so d ln m/d ln V is 0.60. The net moment changes by −0.089 and +0.084 μB per formula unit.", "The remaining notes are on the crystal's structure and ground state.", "The crystal lies 7 meV per atom above another structure of this formula, one from Alexandria in space group P4/mmm."]}, "run_times": {"this_property": ["r²SCAN relaxation in a fixed cell, 5 runs (4 atoms, 4,500 k-points, spin-polarised, 1 step): 13 to 23 s each on 16 vCPUs (Intel Xeon), summing to 87 s."]}}